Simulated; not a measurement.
{"formula": "Ca2AuAs", "space_group": "Fm-3m", "property": "Bader charges", "method": {"name": "r²SCAN, with Bader's analysis of the density", "program": "our DFT code", "known_error": "In our tests on over 100 crystals, our DFT code's and VASP's mean charges of an element differed by 0.01 e in the median, and by about 0.3 e at most, in perchlorates, where our DFT code's match a calculation with all the electrons."}, "notes": ["A Bader charge is not an oxidation state: in a salt it's usually smaller, and in an alloy it also counts how the atoms share the space.", "Our own script averages the atoms' charges, and gives any maximum of the density on a bond between two like atoms of a non-metal or metalloid to those atoms.", "The values leave out spin–orbit coupling.", "The remaining notes are on the crystal's structure and ground state.", "The ground state's two gaps alone don't show whether spin–orbit coupling has inverted the bands.", "With spin–orbit coupling a gap in r²SCAN is usually too narrow, unless the bands are inverted, so it needn't be nearer the real one than the gap without."], "caution": "The crystal's structure or ground state is in some doubt; see the notes after the results.", "values": {"mean_charges_e": {"Ca": 1.41, "Au": -1.2, "As": -1.63}, "mean_basin_volumes_Å3": {"Ca": 13.9, "Au": 32.2, "As": 34.3}}, "structure": {"cell": {"a": 7.224}, "sites": [["Ca", "8c", 0.25, 0.25, 0.25], ["Au", "4a", 0, 0, 0], ["As", "4b", 0.5, 0.5, 0.5]], "relaxed_in": "r²SCAN", "starting_structure": "a calculated one from the Open Quantum Materials Database"}, "ground_state": {"method": "r²SCAN", "program": "our DFT code", "energy_above_hull_meV_per_atom": 57, "magnetic_order": "none"}, "notes_on_the_results": {"notes": ["The remaining notes are on the crystal's structure and ground state.", "In r²SCAN, a gap as narrow as this crystal's is often half the real one, or less."]}, "run_times": {"this_property": ["Our DFT code, r²SCAN single point with Bader charges (4 atoms, 432 k-points): 4 s on 4 vCPUs (AMD EPYC)."]}}